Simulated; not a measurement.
{"formula": "La4NiSi3", "space_group": "Pmm2", "property": "surface energy and work function", "of": {"face": "(0 0 1)", "terminations": ["La, with Ni at 1.00 Å beneath it as cut", "La, with Si at 0.90 Å, Si at 2.37 Å, La at 3.25 Å and La at 5.72 Å beneath it as cut"]}, "method": {"name": "r²SCAN on a slab", "program": "dft", "known_error": "In our r²SCAN tests on four faces of Fe and Ni, work functions were 0.25 to 1.0 eV too low, and Fe's mean surface energy matched measurement; other magnets' are untested."}, "notes": ["The slab was started in the crystal's magnetic order, and no other was tried at the face.", "The surface stress is rough: in our test on one face of a metal, it went from 0.8 to 1.9 N/m with the mesh and the thickness.", "The cut breaks 22.0 La–La (3.87 Å), 5.5 La–Ni (3.42 Å) and 5.5 La–Si (3.32 Å) bonds per nm², for the two new faces together.", "The slab's two sides differ, so its energy and stress are their means, and any pair of numbers is in the order of the terminations.", "The slab is bare and stoichiometric. A learned potential (PET-OMat) chose its cut and starting positions, from which r²SCAN relaxed it, with its middle held. A reconstruction may have been missed, and no other thickness was tried."], "caution": "The crystal's structure or ground state is in some doubt; see the notes after the results.", "structure": {"cell": {"a": 4.075, "b": 4.456, "c": 11.192}, "sites": [["La", "1a", 0, 0, 0], ["La", "1b", 0, 0.5, 0.4891], ["La", "1c", 0.5, 0, 0.7093], ["La", "1d", 0.5, 0.5, 0.2162], ["Ni", "1a", 0, 0, 0.3053], ["Si", "1b", 0, 0.5, 0.7884], ["Si", "1c", 0.5, 0, 0.4102], ["Si", "1d", 0.5, 0.5, 0.9197]], "relaxed_in": "r²SCAN", "starting_structure": "a calculated one from the Alexandria database", "slab": {"atoms": 8, "thickness_A": 11.2, "surface_cell": {"a": 4.08, "b": 4.46, "gamma": 90.0}}}, "values": {"mean_surface_energy_J_per_m2": 0.6, "work_function_eV": [2.42, 2.27], "mean_tensile_surface_stress_averaged_over_directions_N_per_m": 1.3, "outer_atoms_move_out_from_slab_middle_A": [{"La": -0.04}, {"La": -0.08}]}, "ground_state": {"method": "r²SCAN", "program": "dft", "energy_above_hull_meV_per_atom": 79, "magnetic_order": "ferromagnetic", "kind_of_order_is_decided_in_this_method": false}, "notes_on_the_results": {"notes": ["Another cut of this face gives 0.61 J/m², as the mean of its two sides.", "The remaining notes are on the crystal's structure and ground state.", "The magnetic order is undecided, since a rougher run with opposed spins, which are slight within the atomic spheres, ended near or below parallel spins and wasn't followed up. DFT often gives a metal weak moments that the real one lacks, so this one's may not be real."]}, "run_times": {"this_property": ["The learned potential PET-OMat, first guess at the structure, which DFT may not use (8 atoms): 7 s on 4 vCPUs (AMD EPYC).", "The learned potential PET-OMat, screening and relaxations of candidate slabs, 3 runs (at most 96 atoms): from 35 s (1 face) to 1.9 min (12 faces) on 16 vCPUs, summing to 3.2 min.", "r²SCAN relaxation in a fixed cell, 5 runs (spin-polarised, cell with vacuum): from 23 s (8 atoms, 81 k-points, 4 steps) to 9.1 min (24 atoms, 36 k-points, 8 steps) on 16 vCPUs (Intel Xeon), summing to 23 min.", "r²SCAN single point, 8 runs (spin-polarised): from 46 s (8 atoms, 182 k-points, cell with vacuum) to 8.1 min (24 atoms, 70 k-points, cell with vacuum) on 16 vCPUs, summing to 27 min.", "Together these used 14 vCPU-hours.", "These runs were for 5 cuts of its faces together."]}}